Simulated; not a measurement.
{"formula": "SnO2", "space_group": "Pbcn", "property": "dielectric response", "method": {"name": "r²SCAN perturbation theory, at 0 K", "program": "dft", "known_error": "In our tests against measurements, in r²SCAN, electronic permittivities of main-group and closed-shell compounds were typically 4% too high (65 crystals), and static ones under 20 were 4% off (85, mostly measured at room temperature)."}, "notes": ["The indices and the reflectance, at normal incidence, hold well below the gap and above the vibrations, and the polarisability is by Clausius and Mossotti's relation. A single permittivity is a mean over directions, and the single index and the reflectance follow from the mean electronic permittivity. The principal indices are listed lowest first, and the birefringence is their spread.", "Tensors have x along a and y in the plane of a and b, and a Born tensor is that of the atom at its site's listed position, with a row for each direction of the field.", "The listed frequencies are harmonic, at Γ and transverse, with each degenerate set given once. Stability away from Γ wasn't calculated.", "The values leave out spin–orbit coupling.", "The remaining notes are on the crystal's structure and ground state.", "The gap of an oxide of Zn, Cd, In or tetravalent Sn in r²SCAN is often half the real one."], "values": {"static_permittivity": 11.6, "electronic_permittivity": 4.21, "ionic_permittivity": 7.44, "refractive_index": 2.05, "principal_refractive_indices": [2.033, 2.048, 2.075], "birefringence": 0.042, "reflectance_below_the_gap": 0.119, "electronic_polarisability_Å3_per_formula_unit": 4.39, "static_permittivity_tensor": [[12.0, 0, 0], [0, 11.4, 0], [0, 0, 11.6]], "electronic_permittivity_tensor": [[4.13, 0, 0], [0, 4.19, 0], [0, 0, 4.31]], "born_charges_e": [{"site": "Sn", "mean": 4.3, "tensor": [[4.18, 0, -0.19], [0, 4.32, 0], [-0.08, 0, 4.42]]}, {"site": "O", "mean": -2.15, "tensor": [[-2.09, -0.55, -0.45], [-0.62, -2.16, 0], [-0.39, 0.1, -2.21]]}], "infrared_active_frequencies_cm-1": [179, 197, 233, 290, 313, 415, 516, 519, 542, 590, 654], "permittivity_that_each_adds": [0.74, 0.0, 1.83, 1.58, 0.2, 0.91, 0.31, 0.78, 0.57, 0.48, 0.05], "other_optical_frequencies_cm-1": [144, 151, 168, 204, 204, 227, 260, 301, 318, 319, 338, 403, 447, 496, 505, 523, 558, 638, 663, 666, 710, 743], "highest_polar_longitudinal_frequency_cm-1": 735}, "measured": ["Measured on SnO2 (rutile, P42/mnm): electronic permittivity 3.9.", "Measured on SnO2 (P42/mnm): electronic permittivity 4.05 (average over crystal directions).", "Measured on SnO2 (rutile, P42/mnm): electronic permittivity 4.", "Measured on SnO2 (P42/mnm): highest zone-centre phonon 781 cm⁻¹ (Raman).", "Measured on SnO2 (rutile, P42/mnm): highest zone-centre phonon 776 cm⁻¹ (B2g Raman).", "Measured on SnO2 (P42/mnm): refractive index 1.997 (at 589 nm).", "Measured on SnO2 (rutile, P42/mnm): refractive index 2 (approximate).", "Measured on SnO2 (cassiterite, P42/mnm): size of the birefringence 0.096 (at 589 nm, mean value, natural mineral).", "Measured on SnO2 (cassiterite (tetragonal), P42/mnm): size of the birefringence 0.096.", "Measured on SnO2 (cassiterite, P42/mnm): static permittivity 14 (natural mineral grains).", "Measured on SnO2 (P42/mnm): static permittivity 9 (ceramic)."], "structure": {"cell": {"a": 4.731, "b": 5.744, "c": 5.239}, "sites": [["Sn", "4c", 0, 0.165, 0.25], ["O", "8d", 0.2298, 0.1077, 0.5789]], "relaxed_in": "r²SCAN", "starting_structure": "a calculated one from the Open Quantum Materials Database"}, "ground_state": {"method": "r²SCAN", "program": "dft", "energy_above_hull_meV_per_atom": 17, "magnetic_order": "none"}, "notes_on_the_results": {"notes": ["Of the 7.44 that the ions add to the mean permittivity, 1.83 comes from the vibration at 233 cm⁻¹ (kinetic energy 88% O and 12% Sn), 1.58 from that at 290 cm⁻¹ (87% O and 13% Sn) and 0.91 from that at 415 cm⁻¹ (90% O). The lowest vibration that adds 0.1 or more is at 179 cm⁻¹ (77% O and 23% Sn), and adds 0.74. The polar vibrations' mean frequency, weighted by what each adds and taken over inverse squares, is 287 cm⁻¹.", "The lowest optical vibration's kinetic energy is 93% Sn, and the highest one's 99% O.", "The structure's symmetry forbids piezoelectricity.", "The remaining notes are on the crystal's structure and ground state.", "The crystal lies 17 meV per atom above another structure of this formula, one from the Materials Project in space group P4_2/mnm."]}, "run_times": {"this_property": ["r²SCAN DFPT Γ-point phonons, permittivity and Born charges with their ground state (12 atoms, 120 k-points, 288-point k-mesh for the field's response in a reduced basis): 1.8 min on 16 vCPUs (AMD EPYC)."]}}